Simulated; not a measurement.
{"formula": "La4Pt2Au5", "space_group": "P2/m", "property": "plasma frequency and Fermi velocity", "method": {"name": "r²SCAN", "program": "The DFT code and BoltzTraP2 26.3.1", "known_error": "In our tests on 28 metals, its plasma frequencies missed the measured ones by 13% in the median and were mostly too high, most of all in the magnets Fe and FeSn, at 1.7 and 2.6 times the measured."}, "notes": ["BoltzTraP2 interpolated the bands from 1530 irreducible k-points. The sums over the Fermi surface are at 300 K, without spin–orbit coupling. The plasma frequency is Drude's, unscreened. All electrons are taken to have one mean free path λ, which isn't calculated. Correlations that make electrons heavier are left out."], "values": {"plasma_frequency_eV": 3.44, "rms_fermi_velocity_1e5_m_per_s": 4.21, "resistivity_times_mean_free_path_1e-16_ohm_m2": 18.7, "lowest_plasma_frequency_eV": 3.21, "highest_plasma_frequency_eV": 3.63, "resistivity_times_mean_free_path_along_best_axis_1e-16_ohm_m2": 16.1, "resistivity_times_mean_free_path_along_worst_axis_1e-16_ohm_m2": 21.9}, "structure": {"cell": {"a": 7.502, "b": 3.947, "c": 9.174, "beta": 91.36}, "sites": [["La", "2m", 0.2572, 0, 0.6029], ["La", "2m", 0.2841, 0, 0.1456], ["Pt", "2n", 0.4386, 0.5, 0.358], ["Au", "1b", 0, 0.5, 0], ["Au", "2n", 0.0636, 0.5, 0.3508], ["Au", "2n", 0.3459, 0.5, 0.8823]], "relaxed_in": "r²SCAN", "starting_structure": "a calculated one from the Alexandria database"}, "ground_state": {"method": "r²SCAN", "program": "dft", "energy_above_hull_meV_per_atom": 28, "magnetic_order": "none"}, "notes_on_the_results": {"notes": ["The plasma frequency is 3.63 eV along b, 3.48 at 5° from [10−1] and 3.21 at 17° from [101], with a root mean square of 3.44. On their own k-mesh, these sums have 0.63 states per eV and atom at the Fermi level.", "The resistivity times λ is 16.1 × 10⁻¹⁶ Ω m² along b, 19.0 at 4° from [10−1] and 21.9 at 16° from [101], with a harmonic mean of 18.7."]}, "run_times": {"this_property": ["r²SCAN single point with band energies, 8 runs (11 atoms, 168 k-points): from 16 s (bands at 80 k-points) to 36 s (bands at 765 k-points) on 16 vCPUs (AMD EPYC), summing to 3.7 min.", "BoltzTraP2, band interpolation and Boltzmann transport, 4 runs (11 atoms, 9 bands): from 3 s (80 irreducible k-points) to 16 s (1,530 irreducible k-points) on 4 vCPUs (AMD EPYC), summing to 29 s.", "Together these used 62 vCPU-minutes."]}}